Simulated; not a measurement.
{"series": "Ce on Sn's site in different crystals", "what_changes": "the host, in order of its band gap", "about": "These values are gathered from the members' own records, and the series may have further members that aren't given here. A pair of members is compared in the methods that have both. The methods disagree on it if two put it in opposite orders, each by more than any stated margin, and it's otherwise too close to tell if one is within that margin. Signs are counted likewise. A percentage is null where the mean size is within the margin. Agreement between methods doesn't show that they're right.", "quantities": [{"quantity": "formation energy from the elements at 0 K, with the Fermi level in mid-gap, in eV", "methods_and_checks": ["The guest comes from its element at 0 K, and any atom that it replaces returns to its own, so no compound limits their chemical potentials. The Fermi level is in the middle of HSE06's gap, and each method has its own lowest charge there. The elements have r²SCAN's structures and magnetic orders in each method, but for weak moments and moves worth under 0.05 eV, and any change that r²SCAN found in a larger supercell is added in each. Unless it's noted otherwise, the r²SCAN and rev-vdW-DF2 values are VASP's, shifted by our DFT code's difference from it on single points in r²SCAN. The HSE06 value comes from the same code and supercells as its levels, with no dispersion forces. The rev-vdW-DF2 value comes from single points in VASP on r²SCAN's structures and spins, at each charge within 0.5 eV of the lowest in r²SCAN. HSE06's and rev-vdW-DF2's formation energies haven't been checked against measurements."], "members": [{"member": "SnO (P4/nmm)", "r²SCAN+rVV10": -3.68, "rev-vdW-DF2": -2.8}, {"member": "SnO2 (P4_2/mnm)", "note": "HSE06's value rests on elemental Ce, and a hybrid is poorly suited to a metal with partly filled d bands.", "r²SCAN": -4.08, "HSE06": -4.79, "rev-vdW-DF2": -3.76}, {"member": "Zn2SnO4 (P4_122)", "r²SCAN": -3.85, "rev-vdW-DF2": -3.63}], "agreement": {"margin": 0.1, "all methods": {"on_each_member's_sign": {"agree": 3, "disagree": 0}, "on_each_pair's_order": {"agree": 1, "disagree": 0}}, "r²SCAN against rev-vdW-DF2": {"on_each_member's_sign": {"agree": 2, "disagree": 0}, "on_each_pair's_order": {"agree": 1, "disagree": 0}, "mean_difference": -0.27, "mean_absolute_difference_as_percent_of_the_mean_size": 7.3, "mean_absolute_difference_in_changes_between_members_as_percent_of_their_mean_size": 76.9}}}]}